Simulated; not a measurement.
{"formula": "KAl3(SO4)2(OH)6", "space_group": "R-3m", "property": "relaxed structure and ground state", "method": {"name": "r²SCANh", "program": "dft", "in_general": "The crystal is relaxed with density functional theory in a plane-wave PAW code, using r²SCANh, a hybrid of r²SCAN with a tenth of exact exchange, with spin. DFT starts from a learned potential's guess (PET-MAD or PET-OMat) where that lies near the starting structure, and from the starting structure too where the guess goes far. A few collinear magnetic orders are tried wherever a moment survives, and the relaxation keeps the starting symmetry unless such an order lowers it. All this is at 0 K, for perfectly ordered crystals, without zero-point energy, spin–orbit coupling, a Hubbard U or long-range dispersion forces. Here r²SCAN relaxes each crystal first and searches its magnetic orders. r²SCANh then relaxes it again on a coarser k-mesh, and its energy is corrected to the usual mesh by the change that r²SCAN shows between the two. That leaves an error of about 2 meV per atom in an insulator, and up to 20 in a metal. Where both functionals give a crystal no moments and a gap of over 0.15 eV, and r²SCAN shows that the coarser mesh displaces its structure, that is corrected in the same way."}, "structure": {"cell": {"a": 6.976, "c": 17.23}, "sites": [["K", "3a", 0, 0, 0], ["Al", "9d", 0.5, 0, 0.5], ["H", "18h", 0.1373, 0.8627, 0.5537], ["S", "6c", 0, 0, 0.3032], ["O", "6c", 0, 0, 0.3875], ["O", "18h", 0.115, 0.885, 0.7263], ["O", "18h", 0.1262, 0.8738, 0.1403]], "relaxed_in": "r²SCANh", "starting_structure": "a measured one from the Crystallography Open Database", "before_relaxation": {"space_group": "R-3m", "cell": {"a": 7.02, "c": 17.223}, "sites": [["K", "3a", 0, 0, 0], ["Al", "9d", 0.5, 0, 0.5], ["H", "18h", 0.1593, 0.8407, 0.5467], ["S", "6c", 0, 0, 0.3029], ["O", "6c", 0, 0, 0.3871], ["O", "18h", 0.1155, 0.8845, 0.7266], ["O", "18h", 0.1259, 0.8741, 0.1426]]}}, "values": {"volume_Å3_per_atom": 9.31, "density_g_per_cm3": 2.84, "formation_energy_eV_per_atom": -2.018, "band_gap_eV": 7.56, "least_direct_gap_eV": 8.07, "magnetic_order": "none"}, "measured": ["Measured at an unlisted temperature: a = 7.020 Å and c = 17.223 Å (Neues Jahrbuch für Mineralogie, Monatshefte, page 406, 1976; COD 9009284). The relaxed volume is 1.2% smaller. In the measured cell, the relaxed fractional coordinates put every atom but H within 0.04 Å of its measured place, and every H within 0.30 Å. A measured place of H is often rough, above all where it was found with X-rays, which hardly see H and put it too near the atom that it is bonded to."], "notes_on_the_results": {"notes": ["Relaxed KAl₃(SO₄)₂(OH)₆: space group R-3m, 26 atoms in the primitive cell, 9.31 Å³ per atom, 2.84 g/cm³", "Neighbours: K has 12 O (6 at 2.83 and 6 at 2.86 Å) [distorted KO₁₂ icosahedron]. Al has 6 O (4 at 1.87 and 2 at 1.95 Å) [AlO₆ octahedron]. H has 1 O at 0.97 Å, and faces 1 O at 1.94 Å (O–H···O 178°). S has 4 O (1 at 1.45 and 3 at 1.48 Å). O1 has 1 S at 1.45 Å. O2 has 1 S at 1.48 Å, 1 Al at 1.95 Å (S–O–Al 129°) and 1 K at 2.83 Å. O3 has 1 H at 0.97 Å, 2 Al at 1.87 Å (Al–O–Al 137°) and 1 K at 2.86 Å. The shortest Al–Al distance is 3.49 Å and K–Al 3.51 Å.", "DFT ends in this structure both from the starting structure and from a learned potential's guess.", "Formation energy: −2.018 eV per atom, from bcc K (space group Im-3m), fcc Al (space group Fm-3m), H₂ molecules, orthorhombic S₈ (space group Fddd) and O₂ molecules.", "Magnetism: no moments.", "r²SCAN had relaxed the crystal to 9.36 Å³ per atom.", "Band gap (r²SCANh): 7.56 eV, indirect, from the zone-boundary point k = (0.5, 0, 0.5) to Γ. The least direct gap is 8.07 eV, at Γ. On this structure r²SCAN's gap is 6.59 eV, and its least direct gap is 7.10 eV. Here k is in the reciprocal axes of the conventional cell."]}, "run_times": {"this_calculation": ["r²SCAN single point, 5 runs (26 atoms): from 6 s (16 k-points) to 17 s (50 k-points, spin-polarised) on 4 vCPUs (AMD EPYC), summing to 66 s.", "r²SCAN relaxation (26 atoms, 50 k-points, 6 steps): 12 s on 16 vCPUs (Intel Xeon).", "r²SCAN relaxation (26 atoms, 3×3×3 k-mesh, 10 steps): 23 s on 4 vCPUs (AMD EPYC).", "r²SCANh relaxation (26 atoms, 16 k-points, 7 steps): 30 s on 16 vCPUs (Intel Xeon).", "r²SCAN single point with band energies (26 atoms, 50 k-points, bands at 33 k-points): 5 s on 16 vCPUs (AMD EPYC).", "r²SCAN single point with band energies (26 atoms, 50 k-points, bands at 8 k-points): 7 s on 4 vCPUs (AMD EPYC).", "r²SCANh single point with band energies (26 atoms, 3×3×3 k-mesh, bands at 1 k-point): 18 s on 16 vCPUs (Intel Xeon).", "Together these used 24 vCPU-minutes."]}}